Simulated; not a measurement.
{"formula": "SrNi6Ge4", "space_group": "P-6m2", "property": "Bader charges", "method": {"name": "r²SCAN, with Bader's analysis of the density", "program": "our DFT code", "known_error": "In our tests on over 100 crystals, our DFT code's and VASP's mean charges of an element differed by 0.01 e in the median, and by about 0.3 e at most, in perchlorates, where our DFT code's match a calculation with all the electrons."}, "notes": ["Sites are numbered by element in the order of the structure's list, and are given only where an element's atoms differ by 0.05 e or more.", "A Bader charge is not an oxidation state: in a salt it's usually smaller, and in an alloy it also counts how the atoms share the space.", "Our own script averages the atoms' charges, and gives any maximum of the density on a bond between two like atoms of a non-metal or metalloid to those atoms.", "Electrons between the atoms, as in an electride, count as an atom's unless the density has a maximum there."], "structure": {"cell": {"a": 6.803, "c": 3.821}, "sites": [["Sr", "1a", 0, 0, 0], ["Ni", "3j", 0.5372, 0.4628, 0], ["Ni", "3k", 0.209, 0.791, 0.5], ["Ge", "1c", "1/3", "2/3", 0], ["Ge", "3k", 0.8041, 0.1959, 0.5]], "relaxed_in": "r²SCAN", "starting_structure": "a calculated one from the Alexandria database"}, "values": {"mean_charges_e": {"Sr": 1.3, "Ni": -0.13, "Ge": -0.13}, "charges_of_unlike_sites_e": {"Ni1": -0.09, "Ni2": -0.17, "Ge1": -0.03, "Ge2": -0.16}, "mean_basin_volumes_Å3": {"Sr": 15.9, "Ni": 12.6, "Ge": 15.4}}, "ground_state": {"method": "r²SCAN", "program": "our DFT code", "energy_above_hull_meV_per_atom": 57, "magnetic_order": "none"}, "run_times": {"this_property": ["Our DFT code, r²SCAN single point with Bader charges (11 atoms, 832 k-points): 71 s on 4 vCPUs (AMD EPYC)."]}}